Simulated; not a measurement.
{"formula": "Sr2NiB10", "space_group": "Pbam", "property": "Bader charges", "method": {"name": "r²SCAN, with Bader's analysis of the density", "program": "our DFT code", "known_error": "In our tests on over 100 crystals, our DFT code's and VASP's mean charges of an element differed by 0.01 e in the median, and by about 0.3 e at most, in perchlorates, where our DFT code's match a calculation with all the electrons."}, "notes": ["Sites are numbered by element in the order of the structure's list, and are given only where an element's atoms differ by 0.05 e or more.", "A Bader charge is not an oxidation state: in a salt it's usually smaller, and in an alloy it also counts how the atoms share the space.", "Our own script averages the atoms' charges, and gives any maximum of the density on a bond between two like atoms of a non-metal or metalloid to those atoms.", "Electrons between the atoms, as in an electride, count as an atom's unless the density has a maximum there."], "structure": {"cell": {"a": 5.687, "b": 11.289, "c": 4.249}, "sites": [["Sr", "4g", 0.1908, 0.3636, 0], ["Ni", "2b", 0, 0, 0.5], ["B", "4h", 0.0295, 0.1866, 0.5], ["B", "4h", 0.1287, 0.5424, 0.5], ["B", "4h", 0.1656, 0.6972, 0.5], ["B", "8i", 0.1956, 0.1119, 0.2045]], "relaxed_in": "r²SCAN", "starting_structure": "a calculated one from the Alexandria database"}, "values": {"mean_charges_e": {"Sr": 1.47, "Ni": 0.05, "B": -0.3}, "charges_of_unlike_sites_e": {"B1": -0.32, "B2": -0.33, "B3": -0.27, "B4": -0.29}, "mean_basin_volumes_Å3": {"Sr": 15.7, "Ni": 11.6, "B": 9.3}}, "ground_state": {"method": "r²SCAN", "program": "our DFT code", "energy_above_hull_meV_per_atom": 60, "magnetic_order": "none"}, "run_times": {"this_property": ["Our DFT code, r²SCAN single point with Bader charges (26 atoms, 324 k-points): 31 s on 16 vCPUs (AMD EPYC)."]}}